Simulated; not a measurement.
{"formula": "Bi2Te7Cl8", "space_group": "P-1", "property": "spin–orbit splittings at the band edges", "method": {"name": "r²SCAN with spin–orbit coupling", "program": "dft", "known_error": "In our tests on 11 semiconductors with no atom heavier than tellurium, r²SCAN's split-off energies were typically 5% under the measured ones (in Carrier and Wei, arXiv:cond-mat/0403409), while its gaps are usually too narrow, and its spin splittings have had only one test against measurement (Sakano et al., arXiv:1205.3005)."}, "notes": ["The bands, and so the gap, were made self-consistent with spin–orbit coupling, with no atom moved.", "The crystal has an inversion, which with time reversal keeps every level twofold, so no band's spins are split.", "Coordinates of k are in the reciprocal axes of the conventional cell."], "caution": "The crystal's structure or ground state is in some doubt; see the notes after the results.", "values": {"r²SCAN_gap_without_the_coupling_eV": 0.72, "r²SCAN_gap_with_the_coupling_eV": 0.66, "valence_top_at": "zone-boundary point k = (0.5, −0.5, 0)", "conduction_bottom_at": "zone-boundary point k = (0.5, −0.5, 0)", "valence_spin_splitting_meV": 0, "valence_spin_splitting_coefficient_α_eV_Å": 0, "conduction_spin_splitting_meV": 0, "conduction_spin_splitting_coefficient_α_eV_Å": 0}, "structure": {"cell": {"a": 5.465, "b": 13.225, "c": 14.913, "alpha": 102.71, "beta": 95.05, "gamma": 96.7}, "sites": [["Bi", "2i", 0.0849, 0.4078, 0.1108], ["Bi", "2i", 0.199, 0.7404, 0.2245], ["Te", "2i", 0.0587, 0.651, 0.5462], ["Te", "2i", 0.1688, 0.9616, 0.6512], ["Te", "2i", 0.1835, 0.0158, 0.9332], ["Te", "2i", 0.2266, 0.159, 0.4676], ["Te", "2i", 0.3589, 0.4911, 0.5723], ["Te", "2i", 0.4452, 0.8514, 0.9379], ["Te", "2i", 0.4695, 0.8112, 0.6691], ["Cl", "2i", -0.0005, 0.759, 0.8086], ["Cl", "2i", 0.096, 0.5483, 0.2801], ["Cl", "2i", 0.1572, 0.2638, 0.9602], ["Cl", "2i", 0.2064, 0.8506, 0.3911], ["Cl", "2i", 0.284, 0.5781, 0.0559], ["Cl", "2i", 0.3497, 0.9212, 0.1883], ["Cl", "2i", 0.351, 0.2764, 0.729], ["Cl", "2i", 0.465, 0.6001, 0.8291]], "relaxed_in": "r²SCAN+rVV10", "starting_structure": "a measured one from the Crystallography Open Database"}, "ground_state": {"method": "r²SCAN+rVV10", "program": "dft", "energy_above_hull_meV_per_atom": 0, "magnetic_order": "none"}, "notes_on_the_results": {"notes": ["Without the coupling, neither edge is a threefold level that lies clear of the other bands, so no split-off energy is given.", "The remaining notes are on the crystal's structure and ground state.", "The ground state's band edges weren't searched for again with spin–orbit coupling, so its gap with that may be too wide.", "Spin–orbit coupling narrows the gap in r²SCAN+rVV10 little, if at all. In our tests on such compounds of Pb, Bi or Po, that gap was typically 20 to 30% narrower than HSE06's, which may itself be too wide."]}, "run_times": {"this_property": ["r²SCAN single point, 2 runs (34 atoms): 13 s (12 k-points) and 21 s (48 k-points) on 16 vCPUs (AMD EPYC).", "r²SCAN single point with band energies, 2 runs (34 atoms, 24 k-points): 13 s (bands at 15 k-points) and 48 s (bands at 90 k-points) on 16 vCPUs (AMD EPYC).", "r²SCAN+SOC single point with band energies (34 atoms, 20 k-points, with a search for the band edges over many further k-points): 62 s on 16 vCPUs (AMD EPYC).", "Together these used 42 vCPU-minutes."]}}